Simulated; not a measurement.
{"formula": "Mn7SiO12", "space_group": "I4_1/acd", "property": "the elastic constants, and the bulk, shear and Young's moduli, in a hybrid", "method": {"name": "small strains in a hybrid, starting from the crystal as relaxed in HSEsol", "program": "dft", "run_in": "HSEsol", "as_run": ["The DFT code strained the relaxed crystal in HSEsol. Its stresses aren't corrected for its coarse k-mesh, since we make no such correction for a magnetic insulator."], "in_general": "The crystal is strained slightly along each independent direction, in the hybrid that relaxed it and its own magnetic order. Each cell's atoms are relaxed on a coarse k-mesh, and r²SCAN's change of stress on a fine one corrects for that, except in a magnetic or correlated insulator, or where a strain nearly closes r²SCAN's gap. The moduli are Hill's means at 0 K. The DFT code relaxes the crystal and each strained cell's atoms, and gives the stresses. Our own scripts combine them and fit the constants."}, "notes": ["The DFT code strained the relaxed crystal in HSEsol. Its stresses aren't corrected for its coarse k-mesh, since we make no such correction for a magnetic insulator."], "structure": {"origin_choice": 2, "cell": {"a": 9.356, "c": 18.515}, "sites": [["Mn", "8b", 0, 0.25, 0.125], ["Mn", "16c", 0, 0, 0], ["Mn", "16e", 0.0349, 0, 0.25], ["Mn", "16f", 0.2323, 0.4823, 0.125], ["Si", "8a", 0, 0.25, 0.375], ["O", "32g", 0.0769, 0.1328, 0.9255], ["O", "32g", 0.1043, 0.0988, 0.6952], ["O", "32g", 0.1452, 0.0728, 0.0566]], "relaxed_in": "HSEsol", "starting_structure": "a measured one from the Crystallography Open Database"}, "values": {"bulk_modulus_in_GPa": 204, "shear_modulus_in_GPa": 81, "Young's_modulus_in_GPa": 214}, "notes_on_the_results": {"notes": ["Elastic constants in GPa (atoms relaxed under strains of about 1%, x along a and y in the plane of a and b): C₁₁ = 300, C₁₂ = 146, C₁₃ = 150, C₃₃ = 344, C₄₄ = 88.1, C₆₆ = 64.4.", "A polycrystal, by Hill's mean: bulk modulus 204 GPa, shear modulus 80.7 GPa, Young's modulus 214 GPa, Poisson's ratio 0.33."]}, "run_times": {"this_calculation": ["HSEsol relaxation in a fixed cell for the elastic constants, 5 runs (80 atoms, 4 k-points, spin-polarised): from 38 min (6 steps) to 1.7 h (12 steps) on 32 vCPUs, summing to 5.1 h."]}}